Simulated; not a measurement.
{"formula": "KBeH3", "space_group": "P2_1/c", "property": "refractive index and optical absorption", "method": {"name": "r²SCAN by independent particles, moved to HSE06's gap, without excitons, local fields, phonons or spin–orbit coupling", "program": "dft", "known_error": "In our tests on 54 crystals with direct gaps over 1.2 eV, it missed the refractive index measured below the gap by 3% on average, while Abbe numbers were about a quarter too high, and absorption near the edge was often only half the measured."}, "notes": ["Coordinates of k are in the reciprocal axes of the conventional cell.", "The remaining notes are on the crystal's structure and ground state.", "The gap in r²SCAN is typically 20 to 30% too narrow, by our tests."], "structure": {"cell": {"a": 5.908, "b": 4.803, "c": 10.596, "beta": 116.39}, "sites": [["K", "4e", 0.2252, 0.2418, 0.1805], ["Be", "4e", 0.3654, 0.6566, 0.9671], ["H", "4e", 0.2618, 0.7433, 0.3271], ["H", "4e", 0.2594, 0.7505, 0.5557], ["H", "4e", 0.3559, 0.1547, 0.4631]], "relaxed_in": "r²SCAN", "starting_structure": "a guess, made by putting other elements into another crystal's structure, and relaxing or resizing it with learned potentials"}, "values": {"refractive_index_at_long_wavelengths": 1.58, "electronic_permittivity": 2.5, "refractive_index_at_589_nm": 1.61, "refractive_index_at_589_nm_by_polarisation": {"along c": 1.6, "perpendicular to the bc plane": 1.61, "along b": 1.62}, "birefringence_at_long_wavelengths": 0.018, "birefringence_at_589_nm": 0.021, "abbe_number": 34, "onset_of_direct_absorption_at_1_per_μm_eV": 5.84, "onset_above_band_gap_eV": 0.52, "onset_of_direct_absorption_at_10_per_μm_eV": 6.48, "direct_absorption_at_589_nm_per_μm": 0, "efficiency_of_an_ideal_solar_cell_0.5_μm_thick_by_direct_absorption_percent": 0.0}, "ground_state": {"method": "r²SCAN", "program": "dft", "energy_above_hull_meV_per_atom": 0, "magnetic_order": "none"}, "notes_on_the_results": {"notes": ["Every transition is moved up by 0.68 eV, which makes the least direct gap 5.48 eV, as in HSE06. The band gap in HSE06 is 5.31 eV, and without phonons nothing is absorbed between the two.", "The transition across r²SCAN's least direct gap, at the zone-boundary point k = (0.5, 0, 0), is forbidden or nearly so: its Kane energy 2|p|²/m is under 0.01 eV. The first transition at that point whose mean Kane energy is 1 eV or more lies 1.12 eV higher.", "Direct absorption that is under 1 per μm, but can still matter in a thick piece, begins at the least direct gap of 5.48 eV.", "Some polarisation reaches 1 per μm at 5.76 eV, and at 5.95 eV all of them do, a spread of 0.19 eV. The first polarisation lies at 3° from c and the last nearly perpendicular to the bc plane, 89° apart.", "Up to 12 eV, the mean ε₂, smoothed by 0.1 eV, has a peak of 5.2 at 8.0 eV.", "The onsets share the error of HSE06's gap. In our tests on crystals other than halides to which it gave 4 to 6 eV, HSE06 missed 14 measured band gaps by 0.4 eV on average, nearly always too narrow, and 28 edges of absorption by as much, either way."]}, "run_times": {"this_property": ["HSE06 single point with band energies (20 atoms, 24 k-points, bands at 2 k-points): 12 s on 16 vCPUs (AMD EPYC).", "r²SCAN single point with independent-particle optics (20 atoms, 60 k-points, 30-point k-mesh for the optics, 87 bands, k·p interpolation between the k-points): 22 s on 4 vCPUs (AMD EPYC).", "r²SCAN single point with independent-particle optics (20 atoms, 60 k-points, 1 k-point for the optics, 38 empty bands): 10 s on 4 vCPUs (AMD EPYC).", "Together these used 5.3 vCPU-minutes."]}}